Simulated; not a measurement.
{"series": "Ions by the loss of F from ZrFₙ(OH), in the gas", "what_changes": "the number of F ligands, n", "about": "These values are gathered from the members' own records, and the series may have further members that aren't given here. A pair of members is compared in the methods that have both. The methods disagree on it if two put it in opposite orders, each by more than any stated margin, and it's otherwise too close to tell if one is within that margin. Signs are counted likewise. A percentage is null where the mean size is within the margin. Agreement between methods doesn't show that they're right.", "quantities": [{"quantity": "the threshold at 0 K of dissociative attachment, with the electron on what is lost, in eV", "methods_and_checks": ["A threshold is the least energy that an electron has to bring for the parts at rest, with no barrier or resonance calculated, and a negative one means that the step gives out energy. Single points in PySCF, in a triple-zeta basis with diffuse functions (quadruple zeta for CCSD(T)), on ωB97X-D3(BJ) structures, with a shared spin–orbit shift and, unless the value is vertical, zero-point energy. A member may never have been made. Each ion has the lowest form that any start reached. Other isomers weren't searched for, and may lie lower. Thresholds of attachment aren't checked against measurements."], "members": [{"member": "e⁻ + ZrF(OH) → Zr(OH) + F⁻", "note": "The singlet of ZrF(OH) lies too close to its triplet to be sure of its spin. In the reference determinant of B2GP-PLYP-D3(BJ), Zr(OH) is a mixture of spins (⟨S²⟩ is 0.98, against 0.75 for a pure doublet), which makes B2GP-PLYP-D3(BJ) less sure.", "ωB97M-V": 3.24, "PBE0-D3(BJ)": 3.52, "r²SCAN-D4": 3.58, "B2GP-PLYP-D3(BJ)": 3.33, "CCSD(T)": 3.19}, {"member": "e⁻ + ZrF2(OH) → ZrF(OH) + F⁻", "note": "The singlet of ZrF(OH) lies too close to its triplet to be sure of its spin.", "ωB97M-V": 3.64, "PBE0-D3(BJ)": 3.57, "r²SCAN-D4": 3.64, "B2GP-PLYP-D3(BJ)": 3.6, "CCSD(T)": 3.65}, {"member": "e⁻ + ZrF3(OH) → ZrF2(OH) + F⁻", "ωB97M-V": 3.38, "PBE0-D3(BJ)": 3.35, "r²SCAN-D4": 3.41, "B2GP-PLYP-D3(BJ)": 3.35, "CCSD(T)": 3.4}], "agreement": {"margin": 0.05, "all methods": {"on_each_member's_sign": {"agree": 3, "disagree": 0}, "on_each_pair's_order": {"agree": 1, "disagree": 1, "too_close_to_tell": 1}}, "PBE0-D3(BJ) against ωB97M-V": {"on_each_member's_sign": {"agree": 3, "disagree": 0}, "on_each_pair's_order": {"agree": 1, "disagree": 1, "too_close_to_tell": 1}, "mean_difference": 0.06, "mean_absolute_difference_as_percent_of_the_mean_size": 3.7, "mean_absolute_difference_in_changes_between_members_as_percent_of_their_mean_size": 87.5}, "r²SCAN-D4 against ωB97M-V": {"on_each_member's_sign": {"agree": 3, "disagree": 0}, "on_each_pair's_order": {"agree": 2, "disagree": 1}, "mean_difference": 0.123, "mean_absolute_difference_as_percent_of_the_mean_size": 3.6, "mean_absolute_difference_in_changes_between_members_as_percent_of_their_mean_size": 85.0}, "B2GP-PLYP-D3(BJ) against ωB97M-V": {"on_each_member's_sign": {"agree": 3, "disagree": 0}, "on_each_pair's_order": {"agree": 2, "disagree": 0, "too_close_to_tell": 1}, "mean_difference": 0.00667, "mean_absolute_difference_as_percent_of_the_mean_size": 1.6, "mean_absolute_difference_in_changes_between_members_as_percent_of_their_mean_size": 32.5}, "CCSD(T) against ωB97M-V": {"on_each_member's_sign": {"agree": 3, "disagree": 0}, "on_each_pair's_order": {"agree": 3, "disagree": 0}, "mean_difference": -0.00667, "mean_absolute_difference_as_percent_of_the_mean_size": 0.8, "mean_absolute_difference_in_changes_between_members_as_percent_of_their_mean_size": 17.5}}}, {"quantity": "the threshold at 0 K of dissociative ionisation, in eV", "methods_and_checks": ["A threshold is the least energy that an electron has to bring for the parts at rest, with no barrier or resonance calculated, and a negative one means that the step gives out energy. Single points in PySCF, in a triple-zeta basis with diffuse functions (quadruple zeta for CCSD(T)), on ωB97X-D3(BJ) structures, with a shared spin–orbit shift and, unless the value is vertical, zero-point energy. A member may never have been made. Each ion has the lowest form that any start reached. Other isomers weren't searched for, and may lie lower. The check that follows covers only the members that are marked as within it. On 16 measured thresholds of dissociative ionisation (of halomethanes, three hydrides and three carbonyls), ωB97M-V is off by a mean of 0.25 eV (2.1%), which passes the limit of 3% that was set beforehand, as do its trends."], "members": [{"member": "e⁻ + ZrF(OH) → Zr(OH)⁺ + F + 2 e⁻", "note": "The singlet of ZrF(OH) lies too close to its triplet to be sure of its spin.", "ωB97M-V": 12.78, "PBE0-D3(BJ)": 12.73, "r²SCAN-D4": 12.87, "B2GP-PLYP-D3(BJ)": 12.81, "CCSD(T)": 12.88}, {"member": "e⁻ + ZrF2(OH) → ZrF(OH)⁺ + F + 2 e⁻", "ωB97M-V": 13.55, "PBE0-D3(BJ)": 13.46, "r²SCAN-D4": 13.57, "B2GP-PLYP-D3(BJ)": 13.62, "CCSD(T)": 13.68}, {"member": "e⁻ + ZrF3(OH) → ZrF2(OH)⁺ + F + 2 e⁻", "ωB97M-V": 14.02, "PBE0-D3(BJ)": 13.9, "r²SCAN-D4": 13.99, "B2GP-PLYP-D3(BJ)": 14.06, "CCSD(T)": 14.11}], "agreement": {"margin": 0.05, "all methods": {"on_each_member's_sign": {"agree": 3, "disagree": 0}, "on_each_pair's_order": {"agree": 3, "disagree": 0}}, "PBE0-D3(BJ) against ωB97M-V": {"on_each_member's_sign": {"agree": 3, "disagree": 0}, "on_each_pair's_order": {"agree": 3, "disagree": 0}, "mean_difference": -0.0867, "mean_absolute_difference_as_percent_of_the_mean_size": 0.6, "mean_absolute_difference_in_changes_between_members_as_percent_of_their_mean_size": 5.6}, "r²SCAN-D4 against ωB97M-V": {"on_each_member's_sign": {"agree": 3, "disagree": 0}, "on_each_pair's_order": {"agree": 3, "disagree": 0}, "mean_difference": 0.0267, "mean_absolute_difference_as_percent_of_the_mean_size": 0.3, "mean_absolute_difference_in_changes_between_members_as_percent_of_their_mean_size": 9.7}, "B2GP-PLYP-D3(BJ) against ωB97M-V": {"on_each_member's_sign": {"agree": 3, "disagree": 0}, "on_each_pair's_order": {"agree": 3, "disagree": 0}, "mean_difference": 0.0467, "mean_absolute_difference_as_percent_of_the_mean_size": 0.3, "mean_absolute_difference_in_changes_between_members_as_percent_of_their_mean_size": 3.2}, "CCSD(T) against ωB97M-V": {"on_each_member's_sign": {"agree": 3, "disagree": 0}, "on_each_pair's_order": {"agree": 3, "disagree": 0}, "mean_difference": 0.107, "mean_absolute_difference_as_percent_of_the_mean_size": 0.8, "mean_absolute_difference_in_changes_between_members_as_percent_of_their_mean_size": 3.2}}}, {"quantity": "the threshold at 0 K of dissociative attachment, with the electron on what remains, in eV", "methods_and_checks": ["A threshold is the least energy that an electron has to bring for the parts at rest, with no barrier or resonance calculated, and a negative one means that the step gives out energy. Single points in PySCF, in a triple-zeta basis with diffuse functions (quadruple zeta for CCSD(T)), on ωB97X-D3(BJ) structures, with a shared spin–orbit shift and, unless the value is vertical, zero-point energy. A member may never have been made. Each ion has the lowest form that any start reached. Other isomers weren't searched for, and may lie lower. Thresholds of attachment aren't checked against measurements."], "members": [{"member": "e⁻ + ZrF(OH) → Zr(OH)⁻ + F", "note": "The singlet of ZrF(OH) lies too close to its triplet to be sure of its spin. In the reference determinant of B2GP-PLYP-D3(BJ), Zr(OH)⁻ is a mixture of spins (⟨S²⟩ is 2.21, against 2.00 for a pure triplet), which makes B2GP-PLYP-D3(BJ) less sure.", "ωB97M-V": 6.14, "PBE0-D3(BJ)": 6.11, "r²SCAN-D4": 6.26, "B2GP-PLYP-D3(BJ)": 6.31, "CCSD(T)": 6.09}, {"member": "e⁻ + ZrF2(OH) → ZrF(OH)⁻ + F", "ωB97M-V": 6.1, "PBE0-D3(BJ)": 6.12, "r²SCAN-D4": 6.27, "B2GP-PLYP-D3(BJ)": 6.13, "CCSD(T)": 6.04}, {"member": "e⁻ + ZrF3(OH) → ZrF2(OH)⁻ + F", "ωB97M-V": 5.99, "PBE0-D3(BJ)": 5.92, "r²SCAN-D4": 6.1, "B2GP-PLYP-D3(BJ)": 5.96, "CCSD(T)": 5.89}], "agreement": {"margin": 0.05, "all methods": {"on_each_member's_sign": {"agree": 3, "disagree": 0}, "on_each_pair's_order": {"agree": 2, "disagree": 0, "too_close_to_tell": 1}}, "PBE0-D3(BJ) against ωB97M-V": {"on_each_member's_sign": {"agree": 3, "disagree": 0}, "on_each_pair's_order": {"agree": 2, "disagree": 0, "too_close_to_tell": 1}, "mean_difference": -0.0267, "mean_absolute_difference_as_percent_of_the_mean_size": 0.7, "mean_absolute_difference_in_changes_between_members_as_percent_of_their_mean_size": 60.0}, "r²SCAN-D4 against ωB97M-V": {"on_each_member's_sign": {"agree": 3, "disagree": 0}, "on_each_pair's_order": {"agree": 2, "disagree": 0, "too_close_to_tell": 1}, "mean_difference": 0.133, "mean_absolute_difference_as_percent_of_the_mean_size": 2.2, "mean_absolute_difference_in_changes_between_members_as_percent_of_their_mean_size": 40.0}, "B2GP-PLYP-D3(BJ) against ωB97M-V": {"on_each_member's_sign": {"agree": 3, "disagree": 0}, "on_each_pair's_order": {"agree": 2, "disagree": 0, "too_close_to_tell": 1}, "mean_difference": 0.0567, "mean_absolute_difference_as_percent_of_the_mean_size": 1.3, "mean_absolute_difference_in_changes_between_members_as_percent_of_their_mean_size": 133.3}, "CCSD(T) against ωB97M-V": {"on_each_member's_sign": {"agree": 3, "disagree": 0}, "on_each_pair's_order": {"agree": 2, "disagree": 0, "too_close_to_tell": 1}, "mean_difference": -0.07, "mean_absolute_difference_as_percent_of_the_mean_size": 1.2, "mean_absolute_difference_in_changes_between_members_as_percent_of_their_mean_size": 33.3}}}]}